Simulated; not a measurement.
{"formula": "Ti4CoGa3", "space_group": "Pmm2", "property": "Bader charges", "method": {"name": "r²SCAN, with Bader's analysis of the density", "program": "our DFT code", "known_error": "In our tests on over 100 crystals, our DFT code's and VASP's mean charges of an element differed by 0.01 e in the median, and by about 0.3 e at most, in perchlorates, where our DFT code's match a calculation with all the electrons."}, "notes": ["Sites are numbered by element in the order of the structure's list, and are given only where an element's atoms differ by 0.05 e or more.", "A Bader charge is not an oxidation state: in a salt it's usually smaller, and in an alloy it also counts how the atoms share the space.", "Our own script averages the atoms' charges, and gives any maximum of the density on a bond between two like atoms of a non-metal or metalloid to those atoms.", "Electrons between the atoms, as in an electride, count as an atom's unless the density has a maximum there.", "The remaining notes are on the crystal's structure and ground state.", "r²SCAN puts the magnetic metals Cr, Fe and Co too low in energy beside many of their compounds, so one that has been made can seem unstable, most of all where that element is among its competing phases.", "r²SCAN can give a metal moments that are too large, or that the real one lacks, and can choose the wrong order."], "caution": "The crystal's structure or ground state is in some doubt; see the notes after the results.", "structure": {"cell": {"a": 3.088, "b": 4.012, "c": 9.909}, "sites": [["Ti", "1a", 0, 0, 0], ["Ti", "1b", 0, 0.5, 0.3409], ["Ti", "1c", 0.5, 0, 0.5278], ["Ti", "1d", 0.5, 0.5, 0.8227], ["Co", "1a", 0, 0, 0.7654], ["Ga", "1b", 0, 0.5, 0.605], ["Ga", "1c", 0.5, 0, 0.2548], ["Ga", "1d", 0.5, 0.5, 0.0959]], "relaxed_in": "r²SCAN", "starting_structure": "a calculated one from the Alexandria database"}, "values": {"mean_charges_e": {"Ti": 1.18, "Co": -1.31, "Ga": -1.14}, "charges_of_unlike_sites_e": {"Ti1": 1.15, "Ti2": 1.11, "Ti3": 1.17, "Ti4": 1.29, "Ga1": -1.28, "Ga2": -1.05, "Ga3": -1.08}, "mean_basin_volumes_Å3": {"Ti": 11.6, "Co": 17.8, "Ga": 19.6}}, "ground_state": {"method": "r²SCAN", "program": "our DFT code", "energy_above_hull_meV_per_atom": 91, "magnetic_order": "antiferromagnetic", "kind_of_order_is_decided_in_this_method": false}, "notes_on_the_results": {"notes": ["The remaining notes are on the crystal's structure and ground state.", "The magnetic order is undecided, since the lowest states are too close to rank with confidence."]}, "run_times": {"this_property": ["Our DFT code, r²SCAN single point with Bader charges (16 atoms, 360 k-points, spin-polarised): 4.2 min on 16 vCPUs (Intel Xeon)."]}}